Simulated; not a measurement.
{"formula": "SiC", "space_group": "F-43m", "property": "a dopant's or impurity's charge states, levels and formation energy", "of": {"defect": "interstitial Cu"}, "series": ["Guests between the atoms in SiC (F-43m)", "Cu between the atoms in different crystals"], "results": {"r²SCAN": {"method": {"name": "r²SCAN supercell at one k-point, searched from several starting structures in PBEsol, corrected for its size, and set against HSE06's band edges, with the energies of the states that are stable or nearly so from a larger supercell of 144 atoms", "program": "VASP 6.6.1 for the supercells and the alignment of the band edges, and our DFT code for the host's permittivities, gap in HSE06 and competing phases, with our own scripts for the search, the relaxations and the size correction", "known_error": "As it's run here, against 10 measured levels of interstitials (all in Si or Ge), this method was 0.08 eV off on average, or 7% of the gap (18% at worst), where guessing mid-gap is 27% off. Any that it didn't find in the gap (2) count as at its edge. That passed our mark. The tests of the method as it's run here weren't blind: the calculation, and our rules for which values count, were refined after results on those cases had been seen, though nothing was fitted to them. Formation energies were checked only for 8 interstitial 3d metals in Si, and were 0.43 eV (16%) from measured ones on average, and mostly too low.", "formation_energies": "They are VASP's, all lowered by 0.03 eV, which is our DFT code's difference from it on single points at a charge of +1, each with its own elements. That is because VASP's PAW files here are lighter."}, "values": {"host_band_gap_in_HSE06_eV": 2.23, "stable_charges": [1, 0], "transition_levels": [{"charges": "+1/0", "rests_on": "a hydrogen-like model with r²SCAN's band mass", "above_valence_band_eV": 2.19, "below_conduction_band_eV": 0.04, "kind": "shallow donor"}], "formation_energy_with_fermi_level_at_valence_band_top_eV": {"+1": 3.12, "0": 5.3}, "formation_energy_with_fermi_level_in_mid_gap_eV": 4.23, "growth_for_these_energies": {"favours_the_defect": "most", "chemical_potentials_from_elements_at_0_K_eV": {"Cu": 0.0}, "in_equilibrium_with": ["elemental Cu"]}}, "bader_charges": {"method": "Bader's partition of r²SCAN's density in our DFT code, on VASP's structures and spins, in units of e. They are usually much smaller than formal charges.", "by_the_cell's_charge": {"+1": {"guest": 0.33, "nearest_neighbours": [{"element": "Si", "count": 6, "mean_charge": 2.84, "in_the_perfect_crystal": 2.89}, {"element": "C", "count": 4, "mean_charge": -2.75, "in_the_perfect_crystal": -2.89}]}}}, "second_code": {"method": "Our DFT code repeated the stable states in r²SCAN as single points on VASP's structures and spins, with its own PAW files and its own energies of the elements. It then searched each for a lower electronic state, with the spin free and the atoms held. The structures, the band edges, any change in a larger supercell and any hydrogen-like estimate are taken from the first calculation, so those aren't checked.", "formation_energy_from_the_elements_in_mid_gap": {"VASP_eV": 4.26, "dft_eV": 4.23, "difference_as_percent": -0.8}, "search_by_charge": {"+1": "It found no state more than 0.05 eV lower."}}}, "HSE06": {"method": {"name": "HSE06 supercell at one k-point, with the atoms relaxed from where r²SCAN left them after a search in PBEsol, and corrected for its size, with r²SCAN's changes of energy in a larger supercell of 144 atoms", "program": "Our DFT code, after the semilocal runs in VASP 6.6.1, with our own scripts for the search, the relaxations and the size correction", "known_error": "As it's run here, against 9 measured levels of interstitials (all in Si or Ge), this method was 0.13 eV off on average, or 12% of the gap (28% at worst), where guessing mid-gap is 26% off. Any that it didn't find in the gap (2) count as at its edge. That missed our pass mark, since it lacked over a fifth of the levels. It gave no value for 1 more. The tests of the method as it's run here weren't blind: the calculation, and our rules for which values count, were refined after results on those cases had been seen, though nothing was fitted to them."}, "values": {"host_band_gap_eV": 2.23, "stable_charges": [1, 0], "transition_levels": [{"charges": "+1/0", "rests_on": "a hydrogen-like model with r²SCAN's band mass", "above_valence_band_eV": 2.19, "below_conduction_band_eV": 0.04, "kind": "shallow donor"}]}}, "DD-RSH-CAM": {"method": {"name": "DD-RSH-CAM supercell at one k-point, with the atoms relaxed from where r²SCAN left them after a search in PBEsol, and corrected for its size, with r²SCAN's changes of energy in a larger supercell of 144 atoms", "program": "Our DFT code, after the semilocal runs in VASP 6.6.1, with our own scripts for the search, the relaxations and the size correction", "known_error": "As it's run here, against 9 measured levels of interstitials (all in Si or Ge), this method was 0.23 eV off on average, or 20% of the gap (54% at worst), and mostly too high, where guessing mid-gap is 26% off. Any that it didn't find in the gap (2) count as at its edge. That missed our pass mark, since it lacked over a fifth of the levels. It gave no value for 1 more. The tests of the method as it's run here weren't blind: the calculation, and our rules for which values count, were refined after results on those cases had been seen, though nothing was fitted to them."}, "values": {"host_band_gap_eV": 2.44, "stable_charges": [1, 0], "transition_levels": [{"charges": "+1/0", "rests_on": "a hydrogen-like model with r²SCAN's band mass", "above_valence_band_eV": 2.4, "below_conduction_band_eV": 0.04, "kind": "shallow donor"}]}}}, "agreement": "The functionals r²SCAN, HSE06 and DD-RSH-CAM agree that this defect can turn positive (a donor level), and that it is stable at a charge of +1 and 0. A level counts here however deep it is, and needn't dope the crystal. The one level that can be compared is (+1/0): r²SCAN, HSE06 and DD-RSH-CAM make it shallow by the same hydrogen-like model, and differ by under 1% of the gap. These results aren't independent: the hybrids start from r²SCAN's structures and spins, or from each other's, and try no other charge, and r²SCAN takes HSE06's band edges.", "formation_energy_from_the_elements_in_mid_gap": {"about": "The guest comes from its element at 0 K, and any atom that it replaces returns to its own, so no compound limits their chemical potentials. The Fermi level is in the middle of HSE06's gap, and each method has its own lowest charge there. The elements have r²SCAN's structures and magnetic orders in each method, but for weak moments and moves worth under 0.05 eV, and any change that r²SCAN found in a larger supercell is added in each. Unless it's noted otherwise, the r²SCAN and rev-vdW-DF2 values are VASP's, shifted by our DFT code's difference from it on single points in r²SCAN. The HSE06 value comes from the same code and supercells as its levels, with no dispersion forces. The rev-vdW-DF2 value comes from single points in VASP on r²SCAN's structures and spins, at each charge within 0.5 eV of the lowest in r²SCAN. HSE06's and rev-vdW-DF2's formation energies haven't been checked against measurements.", "r²SCAN": {"program": "VASP, shifted towards our DFT code", "charge": 1, "energy_eV": 4.23}, "HSE06": {"program": "our DFT code", "charge": 1, "energy_eV": 4.21, "by_charge_with_fermi_level_at_valence_band_top_eV": {"+1": 3.1}}, "rev-vdW-DF2": {"program": "VASP, shifted towards our DFT code", "charge": 1, "energy_eV": 4.32}, "agreement": {"on_the_sign": "they agree", "spread_eV": 0.11, "spread_as_percent_of_the_mean_size": 3}}, "explaining_quantities": {"about": "These are for the first supercell, and the charges that came out stable, except those whose energy is only an estimate. Each functional relaxes from the last one's structure, and stops once it's predicted to gain under 8 meV more (16 in r²SCAN, after its first step), so distances may be a few hundredths of an Å off its own minimum, or still the last one's. One k-point can split bonds that should be equal, by as much as 6% for a soft centre in a narrow gap, and so a splitting of that size doesn't show a real distortion. A guest's move off its site may be false too. Orbitals are Kohn–Sham ones at the supercell's one k-point, which misses the band edges, and count from that functional's own valence-band top with no correction for the cell's charge, so they aren't transition levels. The nearest atoms needn't all be bonded.", "host_band_edges_on_r²SCAN's_structure_with_the_mean_potentials_aligned": {"r²SCAN": {"valence_band_top_eV": 0.0, "conduction_band_bottom_eV": 1.72}, "HSE06": {"valence_band_top_eV": -0.49, "conduction_band_bottom_eV": 1.74}}, "host_static_permittivity_in_r²SCAN_principal_values": [9.9, 9.9, 9.9], "r²SCAN": {"moments_and_shares": "within VASP's atomic spheres", "by_charge": {"+1": {"no_atom_moved_in_this_functional": true, "nearest_atoms_Å": {"C": [1.96, 1.97, 1.97, 1.97], "Si": [2.3, 2.3, 2.3, 2.3, 2.3, 2.3]}, "largest_move_of_a_host_atom_Å": 0.12, "the_cell's_moment_μB": 0, "highest_filled_orbital": {"eV": -0.08, "percent_on_the_guest": 9}, "lowest_empty_orbital": {"eV": 2.39, "percent_on_the_guest": 10}}}}, "HSE06": {"moments_and_shares": "Hirshfeld's and Voronoi's, in our DFT code", "by_charge": {"+1": {"no_atom_moved_in_this_functional": true, "nearest_atoms_Å": {"C": [1.96, 1.97, 1.97, 1.97], "Si": [2.3, 2.3, 2.3, 2.3, 2.3, 2.3]}, "largest_move_of_a_host_atom_Å": 0.12, "the_cell's_moment_μB": 0, "highest_filled_orbital": {"eV": -0.11, "percent_on_the_guest": 4}, "lowest_empty_orbital": {"eV": 2.92, "percent_on_the_guest": 2}}}}, "DD-RSH-CAM": {"moments_and_shares": "Hirshfeld's and Voronoi's, in our DFT code", "by_charge": {"+1": {"no_atom_moved_in_this_functional": true, "nearest_atoms_Å": {"C": [1.96, 1.97, 1.97, 1.97], "Si": [2.3, 2.3, 2.3, 2.3, 2.3, 2.3]}, "largest_move_of_a_host_atom_Å": 0.12, "the_cell's_moment_μB": 0, "highest_filled_orbital": {"eV": -0.13, "percent_on_the_guest": 2}, "lowest_empty_orbital": {"eV": 3.15, "percent_on_the_guest": 2}}}}}, "structure": {"host": {"relaxed_in": "r²SCAN", "relaxed_by": "our DFT code", "cell": {"a": 4.357}, "sites": [["Si", "4a", 0, 0, 0], ["C", "4c", 0.25, 0.25, 0.25]], "starting_structure": "a measured one from the Crystallography Open Database"}, "defect_in_r²SCAN": {"supercell_vectors_Å": [[0.0, -4.357, 8.713], [8.713, 0.0, 4.357], [-4.357, 8.713, 0.0]], "the_16_nearest_atoms_from_the_guest_by_charge_Å": {"+1": [["C", 1.13, 1.13, -1.13], ["C", -1.14, -1.14, -1.13], ["C", 1.13, -1.14, 1.14], ["C", -1.14, 1.13, 1.14], ["Si", 2.3, 0.0, 0.0], ["Si", -0.01, -0.01, -2.3], ["Si", 0.0, 2.3, 0.0], ["Si", -0.01, -2.3, 0.0], ["Si", -2.3, 0.0, 0.01], ["Si", 0.0, 0.0, 2.3], ["C", 3.28, 1.1, 1.1], ["C", 3.29, -1.11, -1.1], ["C", 1.1, -3.29, -1.1], ["C", -1.1, 3.29, -1.11], ["C", 1.1, -1.11, -3.29], ["C", -1.11, 1.1, -3.29]]}}}, "notes": {"on all the methods": ["Charges from +3 to −1 were calculated, in a supercell of 72 atoms whose images lie 9.7 Å apart. There, at one mean-value k-point, away from Γ, VASP relaxed 30 defect structures with PBEsol, and then, with r²SCAN, the best at each charge that the defect held. A relaxation stops, often at its first step in the second functional, once it is predicted to gain under 4 meV more in the first or 8 meV in the second (16 after its first step), and that gain is counted. One that runs out of steps may have up to 50 meV left. The size correction (after Kumagai and Oba) uses a static permittivity of 9.9. Of the structures in PBEsol, 12 began from random places, at a charge of +1. Where PBEsol left other forms near the best there, the lowest few were relaxed in r²SCAN too. Last, two in PBEsol began from the best structure of a nearby charge. That stage found no clearly lower state that is counted.", "At a charge of +1, it has 4 C at 1.96 Å and 6 Si at 2.30 Å.", "Only its likeliest places and some random ones were calculated, so a lower one may have been missed.", "A guest that takes a host atom's site, and leaves that atom between the others, can count as this defect too, but the search often misses such forms. The values aren't compared with those of the two as separate defects, which may cost less.", "Only the nearest neighbours are listed, so longer bonds may be left out.", "Every value leaves out spin–orbit coupling, which in r²SCAN hardly changes the host's gap.", "The host was relaxed with its symmetry kept. On a coarser k-mesh that both codes took, VASP's gap with the supercell's PAW files differs from our DFT code's in HSE06 by +0.004 eV (+0.2%), and in DD-RSH-CAM by +0.025 eV (+1.0%).", "DD-RSH-CAM's share of exact exchange comes from the electronic permittivity in r²SCAN, and wasn't made self-consistent. Fitted to the screening in the random-phase approximation on r²SCAN's bands, its inverse range is 1.45 Å⁻¹.", "The search can still miss a lower structure. In 91 settled defects of a random sample, twelve further random starting structures at each charge that they held lowered the least energy at some Fermi level by over 0.1 eV in 11, in r²SCAN's first supercell. The median of those falls was 0.4 eV (17% of the gap), and the largest 1.9 eV. Counting unstable charges too, 27 of 424 states fell by over 0.1 eV. This record's values include no such further random structures.", "To scale any error here, 0.1 eV is 4.5% of this crystal's gap in HSE06. The tests and other runs of ours that the methods' notes cite mostly used earlier builds of the programs."], "on r²SCAN": ["Aligned by the mean electrostatic potential, HSE06's valence-band top lies 0.49 eV below r²SCAN's, and its conduction-band bottom 0.01 eV above r²SCAN's, whose gap is 1.72 eV with the supercell's settings. Unless it is said below, a deep level stays put while those edges move, so its depth changes by that edge's shift.", "With r²SCAN, VASP also relaxed the states that are stable or nearly so in a larger supercell, of 144 atoms whose images lie 12.7 Å apart, and corrected them likewise. That changed their energies by −0.03 eV at +1. The results include those changes, while the structures are the first cell's. Any other charge takes the change of the nearest one that was repeated. Counting from the valence-band top, the first cell alone gave (+1/0) shallow, about 0.041 eV from the conduction-band bottom by a hydrogen-like model.", "The level (+1/0) is shallow: no deeper state of its electron was found by a search that began in PBEsol, and a hydrogen-like model with a calculated band mass of 0.29 free-electron masses binds it by roughly 0.041 eV.", "Where Cu has a partly filled d or f shell, its levels are less sure, since r²SCAN misplaces such a shell.", "These numbers aren't settled, and are only for information. With the Fermi level at the valence-band top, the formation energy came out at 5.19 eV at a charge of +2.", "With the Fermi level at the valence-band top, the formation energy is 6.04 eV at a charge of +3. By these runs that charge is never stable, and in a larger cell the defect may not keep it.", "The chemical potentials rest on energies at 0 K in r²SCAN, by our DFT code, of the elements, the host and any competing phases, each relaxed within its symmetry and searched for lower magnetic states in small cells. Those phases were picked from lists of known and predicted crystals by earlier calculations and learned potentials' estimates, so one may have been missed. Unmeasured cells that seem to be only the host with a little of the guest weren't counted."], "on HSE06": ["Our DFT code then relaxed the perfect cell and four of the defect's structures in HSE06, on the same lattice. The perfect cell's atoms hardly moved. The valence-band top is the perfect cell's highest level, moved by HSE06's step from its k-point to the true top, and the gap of 2.2 eV is HSE06's by our DFT code.", "At each structure's end our DFT code searched for a lower electronic state, with the net spin free. The atoms were held in that search, so it can miss a state that is lower only once they have moved. At a charge of +3 it found a state 0.06 eV lower, with a net moment of 0.0 μB, which isn't counted, since a carrier is in a band or a wide orbital there, which gains too much by exchange with itself in so small a cell.", "With r²SCAN, VASP also relaxed the states that are stable or nearly so in a larger supercell, of 144 atoms whose images lie 12.7 Å apart, and corrected them likewise. That changed their energies by −0.03 eV at +1. HSE06 wasn't run in that cell, and its energies at those charges are given the same changes. Any other charge takes the change of the nearest one that was repeated.", "As the Fermi level rises through the gap, the defect's charge goes from +1 to 0. (+1/0) is shallow: no deeper state of its electron was found, and a hydrogen-like model with a calculated band mass of 0.29 free-electron masses binds it by roughly 0.041 eV. No negative state was found to be stable in the gap.", "Counting from the valence-band top, the study from r²SCAN's energies, in the same gap, has (+1/0) shallow, about 0.041 eV from the conduction-band bottom by a hydrogen-like model.", "In HSE06 some of the charge is in a band at a charge of 0, so that state is left out.", "The defect's own relaxation in HSE06 gained 0.01 eV at +3, 0.03 eV at +2 and 0.00 eV at +1.", "Where Cu has a partly filled d or f shell, its levels are less sure, since its starting structures and spins come from semilocal functionals, and a hybrid too can misplace such a shell.", "These further numbers aren't settled. A state at a charge of 0 isn't counted, since some of the charge is in a band. If it is counted, then by HSE06's own states, at +3, +2, +1 and 0, (+1/0) lies 0.37 eV inside the conduction band. The energy of so spread an electron depends on the cell. At its one k-point, the perfect crystal's lowest empty level lies 0.73 eV above the conduction-band bottom, and the electron gains up to 0.18 eV by exchange with itself.", "A shallow level's depth isn't the hybrid's own, since the model takes the mass and permittivity that the study in r²SCAN used."], "on DD-RSH-CAM": ["Our DFT code then relaxed the perfect cell and four of the defect's structures in DD-RSH-CAM, on the same lattice. The perfect cell's atoms hardly moved. The valence-band top is the perfect cell's highest level, moved by DD-RSH-CAM's step from its k-point to the true top, and the gap of 2.4 eV is DD-RSH-CAM's by our DFT code. DD-RSH-CAM's share of exact exchange falls from 100% at short range to 15% at long range, which is the inverse of the crystal's electronic permittivity, and is half way between at 0.3 Å.", "At each structure's end our DFT code searched for a lower electronic state, with the net spin free. The atoms were held in that search, so it can miss a state that is lower only once they have moved. For the states that count it found none more than 0.03 eV lower.", "With r²SCAN, VASP also relaxed the states that are stable or nearly so in a larger supercell, of 144 atoms whose images lie 12.7 Å apart, and corrected them likewise. That changed their energies by −0.03 eV at +1. DD-RSH-CAM wasn't run in that cell, and its energies at those charges are given the same changes. Any other charge takes the change of the nearest one that was repeated.", "As the Fermi level rises through the gap, the defect's charge goes from +1 to 0. (+1/0) is shallow: no deeper state of its electron was found, and a hydrogen-like model with a calculated band mass of 0.29 free-electron masses binds it by roughly 0.041 eV. No negative state was found to be stable in the gap.", "Counting from the valence-band top, the study from r²SCAN's energies, in HSE06's gap of 2.2 eV, has (+1/0) shallow, about 0.041 eV from the conduction-band bottom by a hydrogen-like model.", "In DD-RSH-CAM some of the charge is in a band at a charge of +3 and 0, so those are left out.", "The defect's own relaxation in DD-RSH-CAM gained 0.08 eV at +2 and 0.00 eV at +1.", "Where Cu has a partly filled d or f shell, its levels are less sure, since its starting structures and spins come from semilocal functionals, and a hybrid too can misplace such a shell.", "These further numbers aren't settled. A state at a charge of 0 isn't counted, since some of the charge is in a band. If it is counted, then by DD-RSH-CAM's own states, at +3, +2, +1 and 0, (+1/0) lies 0.22 eV inside the conduction band. The energy of so spread an electron depends on the cell. At its one k-point, the perfect crystal's lowest empty level lies 0.74 eV above the conduction-band bottom, and the electron gains up to 0.31 eV by exchange with itself.", "A shallow level's depth isn't the hybrid's own, since the model takes the mass and permittivity that the study in r²SCAN used."]}, "run_times": ["HSE06 single point, with a search for lower states, in our DFT code (72 atoms): 85 s on 8 vCPUs (AMD EPYC).", "HSE06 relaxation, with a search for lower states, in our DFT code (72 atoms): 34 s on 8 vCPUs (AMD EPYC).", "HSE06 band edges of the host in our DFT code (2 atoms): 5 s on 16 vCPUs (AMD EPYC).", "HSE06 relaxation, with a search for lower states, in our DFT code, 4 runs (73 atoms): 17 to 23 s each on one H200.", "DD-RSH-CAM single point, with a search for lower states, in our DFT code (72 atoms): 107 s on 8 vCPUs (AMD EPYC).", "DD-RSH-CAM relaxation, with a search for lower states, in our DFT code (72 atoms): 48 s on 8 vCPUs (AMD EPYC).", "DD-RSH-CAM band edges of the host in our DFT code (2 atoms): 7 s on 16 vCPUs (AMD EPYC).", "DD-RSH-CAM relaxation, with a search for lower states, in our DFT code, 4 runs (73 atoms): 19 to 52 s each on one H200.", "HSE06 single point of a reference in our DFT code (1 atoms): 20 s on 8 vCPUs (AMD EPYC).", "r²SCAN single point, with a search for lower states, in our DFT code, 2 runs (72 to 73 atoms): 24 to 42 s each on 8 vCPUs (AMD EPYC).", "r²SCAN single point of a reference in our DFT code (1 atoms): 4 s on 8 vCPUs (AMD EPYC)."]}